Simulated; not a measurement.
{"formula": "BiCu3O2(SeO3)2Br", "space_group": "Pmmn", "property": "effective masses", "method": {"name": "r²SCAN+rVV10 without spin–orbit coupling or phonons, as the bare bands' conductivity masses, averaged over each edge's carriers at 300 K", "program": "The DFT code and BoltzTraP2 26.3.1", "known_error": "We have no test on magnets, whose masses depend strongly on the functional."}, "notes": ["The layers lie in the ab plane.", "A carrier's mass is the harmonic mean over directions.", "The distance to the next band is the least at one k-point, among the states within 0.1 eV of the edge.", "A density-of-states mass is that of one band with both spins which would hold as many carriers.", "Spin–orbit coupling on its heavy atoms can change the masses markedly.", "The moments are held in their order, which a real crystal may have lost at 300 K. Another order, even of nearly the same energy, can halve or double a heavy mass.", "Coordinates of k are in the reciprocal axes of the conventional cell.", "The remaining notes are on the crystal's structure and ground state.", "Without a U, the gap in r²SCAN+rVV10 of a compound with moments on an open d shell can be several times too narrow.", "r²SCAN+rVV10 can choose the wrong magnetic order, or give one to a crystal that really has none."], "caution": "Some of these results are doubtful; see the notes after them.", "values": {"electron_mass_mₑ": 1.9, "electron_masses_by_direction_mₑ": {"along a": 1.4, "along b": 1.6, "along c": 3.9}, "electron_mass_within_layers_mₑ": 1.5, "electron_density_of_states_mass_mₑ": 1.1, "effective_density_of_conduction_states_at_300_K_per_cm3": 2.9e+19, "conduction_bottom_at": "zone-boundary point k = (0, 0, 0.5)", "distance_to_the_next_conduction_band_of_its_spin_eV": 0.06, "distance_to_the_conduction_bottom_of_the_other_spin_eV": 2.12, "hole_mass_mₑ": 2.1, "hole_masses_by_direction_mₑ": {"along b": 1.6, "along a": 1.9, "along c": 3.7}, "hole_mass_within_layers_mₑ": 1.7, "hole_density_of_states_mass_mₑ": 1.9, "effective_density_of_valence_states_at_300_K_per_cm3": 6.6e+19, "valence_top_at": "Γ", "distance_to_the_next_valence_band_of_its_spin_eV": 0.0, "distance_to_the_valence_top_of_the_other_spin_eV": 0.1}, "structure": {"origin_choice": 2, "cell": {"a": 6.318, "b": 9.654, "c": 7.22}, "sites": [["Bi", "2a", 0.25, 0.25, 0.2469], ["Cu", "2a", 0.25, 0.25, 0.7934], ["Cu", "4c", 0, 0, 0], ["Se", "4e", 0.25, 0.5562, 0.6071], ["Br", "2b", 0.25, 0.75, 0.1542], ["O", "4e", 0.25, 0.1135, 0.9907], ["O", "4e", 0.25, 0.1181, 0.5878], ["O", "8g", 0.0396, 0.5828, 0.7532]], "relaxed_in": "r²SCAN+rVV10", "starting_structure": "a measured one from the Crystallography Open Database"}, "ground_state": {"method": "r²SCAN+rVV10", "program": "dft", "energy_above_hull_meV_per_atom": 0, "magnetic_order": "ferromagnetic", "kind_of_order_is_decided_in_this_method": false}, "notes_on_the_results": {"notes": ["The gap of these bands, 0.91 eV, is well under HSE06's, 2.93, but HSE06 can overstate the gaps of such compounds, so either may be the nearer.", "The remaining notes are on the crystal's structure and ground state.", "The magnetic order is undecided, since the lowest states are too close to rank with confidence.", "The gap depends on the order: in r²SCAN+rVV10 and on the same k-points, another state, with opposed spins and no net moment, has a gap that is 0.09 eV wider."]}, "run_times": {"this_property": ["r²SCAN+rVV10 single point with band energies, 8 runs (30 atoms, 96 k-points, spin-polarised): from 36 s (bands at 30 k-points) to 1.9 min (bands at 160 k-points) on 16 vCPUs (AMD EPYC), summing to 12 min.", "BoltzTraP2, band interpolation and Boltzmann transport (30 atoms, 16 bands, 630 irreducible k-points): 14 s on 4 vCPUs (AMD EPYC).", "Together these used 3.2 vCPU-hours."]}}